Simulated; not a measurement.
{"formula": "Cu2MgRh4S8", "space_group": "R-3m", "property": "Seebeck coefficient against doping and temperature", "of": {"carriers": "holes"}, "method": {"name": "Boltzmann equation at a constant relaxation time, on r²SCAN's bands with spin–orbit coupling", "program": "The DFT code and BoltzTraP2 26.3.1", "known_error": "In our tests on 18 doped crystals with gaps under 1 eV in r²SCAN, it missed 76 measured coefficients by 24 μV/K in the median, and nine in ten by under 100."}, "notes": ["BoltzTraP2 interpolated the bands from 149 k-points that symmetry leaves distinct, and misses further points near the edges by about 1 meV.", "The undoped values hang on the gap, and the coefficient above all on the assumption that electrons and holes have the same relaxation time.", "Each mass is that of one parabolic band with as many holes and the same conductivity or Seebeck coefficient. Those are of the holes alone, and count the undoped crystal's own among them.", "The values without an axis are for grains of all orientations side by side.", "While one sign of carrier conducts, the coefficient depends on how the relaxation time changes with energy, and not on its length. The second set of values has scattering in proportion to the density of states, which in doped crystals missed measurements by more, nearly always falling short, and sometimes had the wrong sign.", "Doping only moves the Fermi level in the static crystal's bands, which is crude at 10²¹ per cm³. Phonon drag and polarons are left out, and whether the crystal can be so doped or so heated isn't calculated.", "The remaining notes are on the crystal's structure and ground state.", "r²SCAN puts Cu's and Ag's filled d levels too high, so such a compound's gap is typically 0.6 to 1.1 eV too narrow, and can close."], "caution": "Some of these results are doubtful; see the notes after them.", "structure": {"cell": {"a": 6.958, "c": 17.733}, "sites": [["Cu", "6c", 0, 0, 0.1402], ["Mg", "3a", 0, 0, 0], ["Rh", "3b", 0, 0, 0.5], ["Rh", "9e", 0.5, 0, 0], ["S", "6c", 0, 0, 0.2643], ["S", "18h", 0.1533, 0.8467, 0.5861]], "relaxed_in": "r²SCAN", "starting_structure": "a calculated one from the Materials Project"}, "values": {"net_doping_per_cm3": [1e+18, 1e+19, 1e+20, 1e+21], "seebeck_coefficient_microvolt_per_K": {"300 K": [575, 513, 316, 121], "600 K": [-204, -111, 310, 178], "900 K": [-174, -164, -33, 198]}, "seebeck_coefficient_with_scattering_by_density_of_states_microvolt_per_K": {"300 K": [-56, 474, 292, 102], "600 K": [-323, -327, 28, 158], "900 K": [-237, -239, -240, 108]}, "seebeck_coefficient_by_axis_microvolt_per_K": {"a": {"300 K": [606, 508, 311, 113], "600 K": [-150, -43, 318, 168], "900 K": [-136, -125, 18, 192]}, "c": {"300 K": [365, 552, 361, 173], "600 K": [-312, -264, 276, 223], "900 K": [-239, -235, -146, 218]}}, "conductivity_over_relaxation_time_1e18_per_ohm_m_s": {"300 K": [0.015, 0.14, 1.4, 12], "600 K": [0.69, 0.6, 1.1, 9.4], "900 K": [3.3, 3.2, 2.6, 8.1]}, "conductivity_over_relaxation_time_by_axis_1e18_per_ohm_m_s": {"a": {"300 K": [0.02, 0.18, 1.8, 16], "600 K": [0.69, 0.62, 1.4, 12], "900 K": [3.2, 3.1, 2.7, 9.5]}, "c": {"300 K": [0.006, 0.044, 0.44, 4.8], "600 K": [0.69, 0.55, 0.59, 5.1], "900 K": [3.6, 3.4, 2.4, 5.2]}}, "undoped_seebeck_coefficient_microvolt_per_K": {"300 K": -315, "600 K": -213, "900 K": -174}, "undoped_seebeck_coefficient_with_scattering_by_density_of_states_microvolt_per_K": {"300 K": -588, "600 K": -322, "900 K": -237}, "undoped_seebeck_coefficient_by_axis_microvolt_per_K": {"a": {"300 K": -213, "600 K": -160, "900 K": -138}, "c": {"300 K": -554, "600 K": -316, "900 K": -240}}, "undoped_conductivity_over_relaxation_time_1e18_per_ohm_m_s": {"300 K": 0.01, "600 K": 0.7, "900 K": 3.3}, "undoped_conductivity_over_relaxation_time_by_axis_1e18_per_ohm_m_s": {"a": {"300 K": 0.011, "600 K": 0.7, "900 K": 3.2}, "c": {"300 K": 0.0093, "600 K": 0.71, "900 K": 3.6}}, "undoped_carriers_of_each_sign_per_cm3": {"300 K": 1.7e+17, "600 K": 1.3e+19, "900 K": 7.1e+19}, "fermi_level_below_the_valence_band_top_eV": {"300 K": [-0.16, -0.1, -0.04, 0.04], "600 K": [-0.23, -0.22, -0.13, 0.0], "900 K": [-0.26, -0.26, -0.21, -0.04]}, "conductivity_mass_in_electron_masses": {"300 K": [2.1, 2.1, 2.1, 2.4], "600 K": [2.7, 2.7, 2.7, 3.0], "900 K": [3.3, 3.3, 3.4, 3.6]}, "seebeck_mass_in_electron_masses": {"300 K": [5.5, 5.5, 5.4, 4.6], "600 K": [4.3, 4.3, 4.3, 4.0], "900 K": [3.8, 3.8, 3.8, 3.6]}, "highest_power_factor_over_relaxation_time_1e10_W_per_m_K2_s": {"300 K": 21, "600 K": 30, "900 K": 32}, "doping_at_that_power_factor_per_cm3": {"300 K": 5e+20, "600 K": 1e+21, "900 K": 1e+21}, "seebeck_coefficient_at_that_power_factor_microvolt_per_K": {"300 K": 178, "600 K": 181, "900 K": 198}, "gap_of_these_bands_eV": 0.35}, "ground_state": {"method": "r²SCAN", "program": "dft", "energy_above_hull_meV_per_atom": 59, "magnetic_order": "none"}, "notes_on_the_results": {"notes": ["The undoped crystal's own electrons and holes change the coefficient by 10 μV/K or more up to 10¹⁸ per cm³ at 300 K, up to 10²⁰ at 600 K and up to 10²¹ at 900 K, and the second set's often at heavier doping and lower temperature too. Those values, of which some even have their sign reversed, hang on the gap, and on giving electrons and holes the same relaxation time. r²SCAN usually makes a gap too narrow. HSE06 gives these bands a gap of 0.98 eV.", "The bands have a gap of 0.35 eV, against a gap of 0.34 eV without spin–orbit coupling.", "Within 0.3 eV of their top, the valence bands have maxima at a point near k = (0.36, 0.36, 0) (2 valleys). Here k is in the reciprocal axes of the conventional cell. Valleys with a barrier of under 15 meV between them count as one.", "The highest power factor is sought among the dopings of 10¹⁷ to 10²¹ per cm³ that give the coefficient the carriers' own sign, and leave the Fermi level within 0.5 eV of the gap. At 900 K it is still rising at one of those limits.", "The remaining notes are on the crystal's structure and ground state.", "Learned potentials relaxed some other structures of this formula and put them higher, and DFT didn't calculate them, so one may still be lower."]}, "run_times": {"this_property": ["r²SCAN+SOC single point with band energies, 3 runs (15 atoms, 108 k-points): from 18 s (bands at 28 k-points) to 2.6 min (bands at 121 k-points) on 16 vCPUs (Intel Xeon), summing to 3.3 min.", "BoltzTraP2, band interpolation and Boltzmann transport (15 atoms, 13 bands, 149 irreducible k-points): 5 s on 4 vCPUs (AMD EPYC).", "BoltzTraP2, band interpolation and search for valleys (15 atoms, 13 bands, 149 irreducible k-points): 3 s on 4 vCPUs (AMD EPYC).", "Together these used 54 vCPU-minutes."]}}